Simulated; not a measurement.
{"formula": "PbPtTeO6", "space_group": "P-31c", "property": "band gap", "method": {"name": "HSE06, without phonons or spin–orbit coupling, but for the values that name the coupling", "program": "dft", "known_error": "We have no test on such crystals, and in our tests on nine compounds of Pd, Pt or Ir without moments, none an oxide, fluoride or chloride, HSE06 missed the measured gap by 0.3 eV on average, either way."}, "notes": ["If this gap lies between the filled and the empty d levels of Pt, excitations within that shell can absorb light far below it.", "HSE06's band edges were sought on its k-mesh, at points where the ground state's bands lie at or near their edges, and where its own levels pointed to a narrower gap. So a place that symmetry doesn't fix is usually taken from those bands, and is only rough.", "The change that spin–orbit coupling makes to the gap is from HSE06 made self-consistent with it.", "Coordinates of k are in the reciprocal axes of the conventional cell."], "values": {"band_gap_eV": 3.18, "gap_type": "indirect", "valence_top_at": "near k = (0.66, −0.31, 0.27)", "conduction_bottom_at": "near k = (0.39, 0.21, 0.28)", "least_direct_gap_eV": 3.28, "least_direct_gap_at": "M", "band_gap_with_spin_orbit_eV": 3.06, "least_direct_gap_with_spin_orbit_eV": 3.14}, "structure": {"cell": {"a": 5.249, "c": 10.859}, "sites": [["Pb", "2b", 0, 0, 0], ["Pt", "2c", "1/3", "2/3", 0.25], ["Te", "2d", "2/3", "1/3", 0.25], ["O", "12i", 0.0091, 0.3742, 0.6505]], "relaxed_in": "r²SCAN", "starting_structure": "a calculated one from the Alexandria database"}, "ground_state": {"method": "r²SCAN", "program": "dft", "energy_above_hull_meV_per_atom": 0, "band_gap_eV": 2.1, "band_gap_with_spin_orbit_eV": 1.99, "magnetic_order": "none"}, "notes_on_the_results": {"notes": ["At their nearest, the two edges' k-points lie 0.28 Å⁻¹ apart."]}, "run_times": {"this_property": ["HSE06 single point with band energies, 2 runs (18 atoms): 27 s (48 k-points, bands at 4 k-points) and 39 s (32 k-points, bands at 2 k-points) on 16 vCPUs (Intel Xeon).", "HSE06+SOC single point with band energies (18 atoms, 32 k-points, bands at 2 k-points): 72 s on 32 vCPUs (AMD EPYC).", "Together these used 56 vCPU-minutes."]}}